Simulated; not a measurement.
{"formula": "BaInAlTe4", "space_group": "P4/nbm", "property": "large polarons", "method": {"name": "r²SCAN+rVV10, by Fröhlich's model and Feynman's solution of it, from the band masses, the Born charges and the vibrations at Γ, with the response to a field in r²SCAN", "program": "dft", "known_error": "In our tests on six simple semiconductors and halides, the electrons' coupling lay within 20% of the value that follows from measurements in five (listed by Devreese, arXiv:cond-mat/0004497) and was half of it in CuCl (whose measured phonon we took from memory), and holes, edges of d or f bands and compounds of Pb, Bi or Po weren't tested."}, "notes": ["Spin–orbit coupling is left out. Where an edge is made of the levels of In or Te, other than s levels, it can change that carrier's mass severalfold, and the other values change with the mass.", "Masses are in electron masses, at the polar phonons' energy from each band edge, and α is the Fröhlich coupling. The model leaves out short-range forces, which can trap a carrier whatever its α.", "Here k is in the reciprocal vectors of the cell that is given.", "The remaining notes are on the crystal's structure and ground state.", "The gap in r²SCAN+rVV10 is typically 20 to 30% too narrow, by our tests.", "With spin–orbit coupling a gap in r²SCAN+rVV10 is usually too narrow, so it needn't be nearer the real one than the gap without."], "caution": "Some of these results are doubtful; see the notes after them.", "values": {"electron_frohlich_coupling": 0.651, "electron_polaron_binding_meV": 13, "electron_polaron_mass_m_e": 0.29, "hole_frohlich_coupling": 1.4, "hole_polaron_binding_meV": 29, "hole_polaron_mass_m_e": 1.2, "mean_longitudinal_polar_phonon_meV": 20}, "structure": {"origin_choice": 2, "cell": {"a": 8.606, "c": 7.01}, "sites": [["Ba", "2a", 0.25, 0.25, 0], ["In", "2d", 0.75, 0.25, 0.5], ["Al", "2c", 0.75, 0.25, 0], ["Te", "8m", 0.0786, 0.9214, 0.2345]], "relaxed_in": "r²SCAN+rVV10", "starting_structure": "a calculated one, made by putting other elements into a structure from the Materials Project or the Crystallography Open Database and relaxing it with the learned potential PET-OMat"}, "ground_state": {"method": "r²SCAN+rVV10", "program": "dft", "energy_above_hull_meV_per_atom": 3, "magnetic_order": "none"}, "notes_on_the_results": {"notes": ["ε∞ is 6.83 and ε₀ is 10.1, and 1/ε∞ − 1/ε₀, as a mean over directions, is 0.0474. The longitudinal polar modes that screen most lie between 9 and 37 meV. One mean stands for them only roughly.", "Electrons, at Z: the conductivity mass is 0.25, and α uses ⟨√m⟩² = 0.26. Summed over the polar modes, α is 0.65, and with a mean phonon of 20 meV the length √(ħ/2mω) is 26.9 Å. The polaron is bound by 13.2 meV, and its mass is 0.29. Another valley at Γ, 0.14 eV further from the gap, is left out.", "Holes, at a point near k = (0.11, 0.11, 0): the conductivity mass is 0.81, and α uses ⟨√m⟩² = 1.2. Summed over the polar modes, α is 1.40, and with a mean phonon of 20 meV the length √(ħ/2mω) is 12.4 Å. The polaron is bound by 28.8 meV, and its mass is 1.2. With the band's anisotropy, the coupling adds to the polaron's mass, to first order, as α = 2.00 would in a round band. By direction and band, the masses run from about 0.35 to 12 or more, so one mass stands for them only roughly.", "Each band within 0.12 eV of an edge is calculated out to 0.4 Å⁻¹ from it, and interpolated smoothly between the calculated directions. The conductivity mass is from the carriers' mean squared speed in those bands, by Boltzmann's weights. Their kT is set to two fifths of the phonons' energy, so that a parabolic band's current would be carried at that energy.", "For the coupling and the range of masses, a band is taken as a parabola in each direction, which understates α and the polaron's mass where it flattens further out. Where it doesn't reach the phonons' energy, the parabola is fitted where it comes nearest to that, and is rough. In the coupling, a split-off band counts by its Boltzmann factor at 300 K, or is left out if it's over 0.04 eV away and flat in some direction. A polaron's mass is the conductivity mass times the factor that Feynman's whole solution gives for the ellipsoid that best fits its band.", "With so narrow a calculated gap, ε∞ and a light band's mass can be far off, and the polarons' values with them."]}, "run_times": {"this_property": ["r²SCAN+rVV10 finite-difference Γ-point phonons with their ground state (14 atoms, 54 k-points): 2.9 min on 16 vCPUs (Intel Xeon).", "r²SCAN DFPT permittivity and Born charges with their ground state (14 atoms, 54 k-points, 128-point k-mesh for the density and further k-points of its own for the field's response): 1.7 min on 16 vCPUs (AMD EPYC).", "r²SCAN+rVV10 single point with band energies, 2 runs (14 atoms, 16 k-points): 10 s (bands at 49 k-points) and 15 s (bands at 92 k-points) on 16 vCPUs (AMD EPYC).", "r²SCAN+rVV10 single point with band energies, 3 runs (14 atoms, 16 k-points): from 10 s (bands at 1 k-point) to 18 s (bands at 3 k-points) on 4 vCPUs (Intel Xeon), summing to 43 s.", "r²SCAN+rVV10 single point with band energies (14 atoms, 16 k-points, bands at 169 k-points): 77 s on 4 vCPUs (Intel Xeon).", "Together these used 88 vCPU-minutes."]}}